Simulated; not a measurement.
{"material": "amorphous SiO₂/largely crystalline HfO₂ with an oxide layer of 75% Ca and 25% W", "family": "dipole layers between amorphous silica and largely crystalline hafnia", "design": {"dopant": "W", "codopant": "Ca", "share": 75}, "added_cations_1e14_per_cm2": {"Ca": 5.44, "W": 1.81}, "method": "Learned potentials made this structure. NEP89 quenched the two films, and PET-MAD relaxed them, and then, with every mass set to 25 u, melted the middle of the stack at 5000 K, held it at 3200 K for 4.5 ps, cooled it to 1400 K in 9 ps and then to 100 K, and relaxed it. r²SCAN at 500 eV (PAW, Γ point, dipole correction) then relaxed it for up to 12 steps, towards 0.12 eV/Å. Atoms tagged 0 stayed where the potentials put them, and those tagged 2 moved as one body. The undoped stacks' and crystalline oxides' values were calculated beforehand in the DFT code, with the same PAW files. A threshold shift is the vacuum step of a blank, which is the same stack with a layer of HfO₂, less this stack's.", "check_against_measurements": "This method missed its check: for six elements, differences between mean shifts were 0.32 V off, where 0.25 was allowed and predicting no change gives 0.44. That supports a large change's direction, and not its size. The other quantities are unchecked. No measured shift was compared for Ca. No measured shift was compared for W.", "limits": "There is no silicon channel, gate metal or fixed charge, and the layer was put at the interface by hand. The potentials have no explicit long-range electrostatics. PET-MAD's energies favour large dipoles more than r²SCAN's do, so it probably exaggerates differences between layers. The slab's free faces can set its gap. The melt's height is fixed by an assumed volume for each oxide, which the added thickness mostly repeats.", "note": "This is one small glass. Its step scatters from glass to glass by 0.6 to 1.2 V, depending on the layer, so only the mean of many is a prediction. A state's shares are as the DFT code divides it among the atoms, and another division would give other shares.", "zero_of_the_shifts": "The blank only adds HfO₂ to HfO₂, which should shift nothing, yet its vacuum step lies 0.26 ± 0.05 V from that of the stack with no layer, for an unknown cause. So the zero of these shifts is unsure by about that much, and those from the blank were mostly more negative than the measured ones.", "threshold_shift_of_all_cells_V": {"mean": -0.67, "standard_error": 0.084, "cells": 128, "mean_from_the_stack_with_no_layer": -0.406}, "r2SCAN": {"vacuum_step_hafnia_less_silica_eV": -0.691, "slab_gap_eV": 3.466, "highest_filled_state_shares": {"O": 0.94, "Si": 0.03, "Hf": 0.01, "W": 0.0, "Ca": 0.01}, "lowest_empty_state_shares": {"O": 0.39, "Si": 0.0, "Hf": 0.06, "W": 0.55, "Ca": 0.0}, "threshold_shift_V": 0.144, "largest_force_left_eV_per_angstrom": 0.191, "dopants": {"Ca": {"effective_coordination_number": 4.85, "oxygen_bond_angstrom": 2.346, "share_of_its_oxygens_on_Si": 0.5, "share_of_its_oxygens_on_Hf": 0.54}, "W": {"effective_coordination_number": 4.39, "oxygen_bond_angstrom": 1.835, "share_of_its_oxygens_on_Si": 0.22, "share_of_its_oxygens_on_Hf": 0.33}}, "Si_O_Si_bridges": 40, "oxygens_on_one_Si": 17, "O_O_bonds": 0}, "structure_from_the_learned_potentials": {"cell_angstrom": [10.5, 10.5, 29.0], "elements": "O O Si Si O O O O O Si O O O Si Si Si O O Si O Si O O Si O Si O Si O O O O O O O Si Si O Si O Si Si Si O O O Si Si O Si O O O O Si O O Si O O O O O O Si O O O O O Si O Hf O O O O Hf Hf Hf O O O O O Hf O Hf O Hf O O O O Hf Hf O O Hf O O O Hf Hf Hf O O O O Hf O O Hf O O Hf Hf O O O O O O O O Hf O Hf O O O O Hf O O O Hf Hf O Hf O O Hf O W O O O O Ca Ca O O Ca Ca O O O Ca W O O Ca O", "tags": "01011100010100111110101100111011011000000010000101000001101110110101001122121222111121212111222212121112122211222112112212211112111212212221121211111111111111111111", "positions_angstrom": [[4.548, 9.423, 6.222], [9.852, 3.417, 9.297], [1.286, 8.733, 8.831], [0.653, 2.54, 9.7], [7.529, 4.703, 14.599], [4.828, 9.732, 12.589], [8.358, 1.677, 8.392], [8.595, 7.397, 7.685], [8.01, 4.345, 7.497], [4.49, 5.507, 10.114], [7.079, 8.586, 5.732], [0.7, 1.439, 10.887], [4.397, 6.359, 8.609], [4.321, 5.8, 7.112], [1.369, 1.482, 16.534], [3.636, 10.368, 13.444], [8.693, 8.289, 10.22], [8.674, 6.509, 12.23], [9.476, 5.423, 11.3], [0.946, 1.65, 8.374], [9.34, 7.239, 9.127], [2.76, 8.645, 8.143], [5.881, 1.369, 9.634], [1.132, 3.723, 14.344], [8.089, 6.135, 5.506], [7.242, 4.876, 6.152], [8.399, 9.856, 15.826], [4.436, 2.232, 9.68], [4.619, 6.299, 17.043], [6.336, 0.711, 5.25], [5.543, 6.412, 10.926], [3.127, 5.568, 11.036], [6.229, 2.314, 7.289], [5.932, 0.894, 16.247], [1.869, 3.836, 12.858], [0.662, 1.818, 6.763], [0.393, 9.435, 6.156], [3.767, 2.085, 8.224], [6.037, 2.273, 5.692], [2.039, 2.406, 6.187], [8.977, 3.139, 7.961], [6.831, 1.205, 8.29], [2.016, 0.481, 11.003], [0.237, 0.528, 5.857], [6.647, 10.227, 7.669], [4.456, 2.57, 5.551], [3.451, 2.866, 6.806], [8.703, 8.182, 11.927], [1.895, 8.942, 5.714], [1.85, 4.656, 11.438], [9.952, 2.892, 6.678], [6.951, 3.549, 5.18], [3.434, 4.455, 7.088], [9.718, 8.455, 5.563], [8.378, 7.651, 6.098], [3.404, 1.314, 10.584], [1.742, 3.644, 10.158], [3.227, 8.516, 6.569], [7.237, 8.601, 12.473], [9.099, 3.939, 11.808], [2.248, 0.099, 12.556], [3.613, 6.975, 6.242], [1.642, 4.982, 15.246], [4.716, 3.842, 9.935], [6.135, 9.835, 6.171], [9.052, 5.786, 9.772], [0.512, 7.299, 9.007], [9.937, 8.935, 12.514], [0.296, 9.447, 7.769], [5.799, 5.492, 6.546], [8.76, 8.312, 16.285], [1.663, 9.624, 10.148], [1.467, 0.165, 22.29], [5.302, 8.919, 21.811], [9.979, 5.419, 17.984], [0.098, 0.169, 23.763], [1.861, 7.213, 20.201], [9.304, 1.915, 23.39], [1.466, 7.165, 22.289], [9.304, 8.913, 23.393], [9.708, 7.166, 19.775], [4.992, 9.072, 17.246], [7.772, 1.525, 18.046], [0.574, 0.065, 16.211], [5.347, 7.168, 23.769], [3.182, 9.056, 16.541], [8.158, 0.165, 23.819], [0.803, 7.098, 18.45], [2.579, 1.915, 22.007], [8.418, 5.369, 19.636], [3.989, 3.963, 15.948], [4.212, 6.207, 14.324], [0.099, 7.168, 23.764], [8.158, 3.666, 23.817], [4.051, 8.914, 23.394], [6.715, 7.165, 22.295], [4.409, 10.474, 19.552], [0.051, 5.421, 21.806], [8.611, 8.856, 19.854], [7.827, 1.915, 22.007], [7.146, 5.54, 18.222], [7.045, 0.34, 20.244], [5.979, 0.326, 18.246], [1.466, 3.665, 22.29], [9.361, 0.372, 17.355], [8.158, 7.164, 23.82], [5.347, 0.167, 23.768], [7.827, 5.416, 22.006], [7.839, 1.82, 13.78], [3.16, 1.697, 19.641], [7.829, 8.914, 22.007], [5.347, 3.667, 23.769], [4.051, 5.415, 23.395], [6.554, 3.868, 12.426], [2.104, 3.513, 20.116], [4.052, 1.914, 23.396], [4.322, 1.979, 16.084], [7.206, 7.2, 20.153], [0.052, 8.92, 21.807], [5.301, 5.42, 21.812], [1.987, 5.425, 18.196], [0.098, 3.666, 23.762], [2.906, 3.666, 23.817], [2.062, 2.236, 17.942], [7.232, 3.64, 20.235], [8.378, 1.961, 19.93], [9.696, 3.54, 19.675], [6.716, 0.164, 22.296], [1.986, 0.188, 20.215], [10.384, 2.216, 17.148], [9.833, 7.566, 15.354], [2.906, 0.165, 23.818], [3.248, 8.875, 19.94], [0.051, 1.92, 21.805], [2.58, 8.916, 22.003], [1.677, 2.384, 15.167], [9.303, 5.415, 23.392], [6.715, 3.666, 22.295], [5.3, 1.92, 21.811], [0.78, 3.795, 18.5], [9.563, 0.178, 19.383], [2.906, 7.165, 23.817], [6.16, 7.312, 18.131], [2.579, 5.416, 22.005], [3.418, 5.729, 15.801], [3.039, 9.288, 14.528], [2.913, 0.602, 16.525], [4.675, 2.047, 18.233], [9.647, 8.641, 17.709], [6.241, 6.125, 13.092], [9.198, 5.447, 15.843], [4.246, 1.182, 14.187], [10.012, 3.795, 14.3], [6.671, 10.423, 14.197], [3.582, 5.475, 19.853], [2.276, 7.251, 16.162], [7.456, 7.384, 16.407], [4.551, 7.457, 19.458], [5.702, 8.728, 10.871], [8.015, 3.51, 13.328], [2.112, 8.782, 18.243], [7.23, 9.123, 18.42], [0.661, 9.049, 14.252], [0.564, 5.639, 11.498]]}, "structure_after_r2SCAN": {"cell_angstrom": [10.5, 10.5, 29.0], "elements": "O O Si Si O O O O O Si O O O Si Si Si O O Si O Si O O Si O Si O Si O O O O O O O Si Si O Si O Si Si Si O O O Si Si O Si O O O O Si O O Si O O O O O O Si O O O O O Si O Hf O O O O Hf Hf Hf O O O O O Hf O Hf O Hf O O O O Hf Hf O O Hf O O O Hf Hf Hf O O O O Hf O O Hf O O Hf Hf O O O O O O O O Hf O Hf O O O O Hf O O O Hf Hf O Hf O O Hf O W O O O O Ca Ca O O Ca Ca O O O Ca W O O Ca O", "tags": "01011100010100111110101100111011011000000010000101000001101110110101001122121222111121212111222212121112122211222112112212211112111212212221121211111111111111111111", "positions_angstrom": [[4.548, 9.423, 6.222], [9.869, 3.4, 9.272], [1.286, 8.733, 8.831], [0.682, 2.556, 9.691], [7.636, 4.353, 14.397], [4.947, 9.752, 11.942], [8.358, 1.677, 8.392], [8.595, 7.397, 7.685], [8.01, 4.345, 7.497], [4.578, 5.476, 10.069], [7.079, 8.586, 5.732], [0.762, 1.485, 10.908], [4.397, 6.359, 8.609], [4.321, 5.8, 7.112], [1.857, 1.145, 16.063], [3.944, 10.249, 13.061], [8.622, 8.202, 10.199], [8.769, 6.396, 12.182], [9.63, 5.39, 11.232], [0.946, 1.65, 8.374], [9.352, 7.209, 9.109], [2.76, 8.645, 8.143], [5.895, 1.376, 9.619], [1.296, 3.44, 14.138], [8.089, 6.135, 5.506], [7.242, 4.876, 6.152], [8.785, 9.692, 15.334], [4.461, 2.226, 9.668], [4.821, 6.609, 16.304], [6.336, 0.711, 5.25], [5.719, 6.281, 10.846], [3.222, 5.597, 10.965], [6.229, 2.314, 7.289], [6.324, 0.929, 15.855], [1.993, 3.821, 12.697], [0.662, 1.818, 6.763], [0.393, 9.435, 6.156], [3.767, 2.085, 8.224], [6.037, 2.273, 5.692], [2.039, 2.406, 6.187], [8.977, 3.139, 7.961], [6.831, 1.205, 8.29], [2.06, 0.49, 10.973], [0.237, 0.528, 5.857], [6.647, 10.227, 7.669], [4.456, 2.57, 5.551], [3.451, 2.866, 6.806], [8.81, 8.072, 11.918], [1.895, 8.942, 5.714], [1.944, 4.692, 11.329], [9.952, 2.892, 6.678], [6.951, 3.549, 5.18], [3.434, 4.455, 7.088], [9.718, 8.455, 5.563], [8.378, 7.651, 6.098], [3.399, 1.383, 10.576], [1.766, 3.702, 10.044], [3.227, 8.516, 6.569], [7.361, 8.474, 12.494], [9.425, 3.868, 11.697], [2.392, -0.007, 12.478], [3.613, 6.975, 6.242], [1.786, 4.534, 15.265], [4.763, 3.826, 9.888], [6.135, 9.835, 6.171], [9.132, 5.738, 9.724], [0.512, 7.299, 9.007], [10.132, 8.799, 12.311], [0.296, 9.447, 7.769], [5.799, 5.492, 6.546], [9.112, 8.126, 15.702], [1.639, 9.661, 10.111], [1.876, 0.007, 21.725], [5.711, 8.761, 21.246], [10.52, 5.272, 17.482], [0.507, 0.011, 23.198], [2.309, 7.037, 19.644], [9.713, 1.756, 22.825], [1.875, 7.007, 21.724], [9.713, 8.755, 22.828], [10.184, 6.998, 19.239], [5.56, 9.032, 16.769], [8.308, 1.348, 17.534], [1.008, -0.227, 15.708], [5.756, 7.01, 23.204], [3.752, 8.676, 16.056], [8.568, 0.006, 23.253], [1.29, 6.958, 17.833], [2.988, 1.757, 21.441], [8.92, 5.205, 19.09], [4.391, 3.914, 15.743], [4.052, 5.797, 13.843], [0.508, 7.01, 23.198], [8.568, 3.507, 23.252], [4.46, 8.756, 22.829], [7.124, 7.007, 21.73], [4.846, 10.315, 19.068], [0.46, 5.263, 21.24], [9.098, 8.648, 19.381], [8.236, 1.757, 21.441], [7.727, 5.456, 17.592], [7.477, 0.234, 19.706], [6.455, 0.21, 17.792], [1.875, 3.507, 21.724], [9.818, 0.105, 16.866], [8.567, 7.006, 23.254], [5.756, 0.009, 23.202], [8.237, 5.258, 21.44], [8.104, 1.558, 13.315], [3.615, 1.535, 19.148], [8.238, 8.756, 21.442], [5.756, 3.509, 23.204], [4.46, 5.256, 22.83], [6.848, 3.706, 12.084], [2.505, 3.351, 19.526], [4.461, 1.756, 22.83], [4.63, 1.863, 15.786], [7.646, 7.008, 19.61], [0.461, 8.761, 21.241], [5.71, 5.262, 21.246], [2.591, 5.3, 17.594], [0.507, 3.508, 23.196], [3.315, 3.508, 23.252], [2.716, 2.137, 17.27], [7.743, 3.497, 19.677], [8.914, 1.807, 19.396], [10.202, 3.368, 19.039], [7.125, 0.006, 21.73], [2.408, 0.029, 19.656], [10.946, 1.882, 16.79], [10.094, 7.255, 14.8], [3.316, 0.007, 23.252], [3.702, 8.718, 19.418], [0.46, 1.762, 21.239], [2.989, 8.757, 21.438], [2.029, 2.06, 14.681], [9.712, 5.257, 22.826], [7.124, 3.507, 21.73], [5.709, 1.762, 21.246], [1.294, 3.633, 17.835], [10.018, -0.061, 18.908], [3.315, 7.007, 23.251], [6.614, 7.246, 17.601], [2.988, 5.257, 21.439], [3.524, 5.52, 15.486], [3.614, 8.994, 14.082], [3.37, 0.257, 16.113], [5.179, 1.942, 17.885], [10.06, 8.39, 17.117], [6.35, 5.882, 13.0], [9.238, 5.254, 15.609], [4.608, 1.0, 13.859], [10.18, 3.482, 14.148], [6.91, 10.281, 13.953], [4.02, 5.311, 19.362], [2.336, 7.102, 15.705], [7.726, 7.296, 15.794], [4.995, 7.281, 18.891], [6.072, 8.532, 10.623], [8.24, 3.284, 13.069], [2.619, 8.614, 17.721], [7.724, 8.962, 17.941], [1.134, 8.651, 13.862], [0.7, 5.726, 11.428]]}, "run_times": ["melt and quench of 2 cells with the learned potential PET-MAD, 64 runs (164 atoms): 2,000 to 4,723 s each on 4 vCPUs (AMD EPYC, Intel Xeon).", "r²SCAN relaxation, 128 runs (164 atoms): 108 to 701 s each on 16 vCPUs (AMD EPYC, Intel Xeon).", "HSE06 single point, 4 runs (164 atoms): 412 to 460 s each on 16 vCPUs (AMD EPYC)."]}